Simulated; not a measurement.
{"formula": "Fe4NiPd15", "space_group": "P4/mmm", "property": "plasma frequency and Fermi velocity", "method": {"name": "r²SCAN", "program": "The DFT code and BoltzTraP2 26.3.1", "known_error": "In our tests on 28 metals, its plasma frequencies missed the measured ones by 13% in the median and were mostly too high, most of all in the magnets Fe and FeSn, at 1.7 and 2.6 times the measured."}, "notes": ["BoltzTraP2 interpolated the bands from 3250 irreducible k-points. The sums over the Fermi surface are at 300 K, without spin–orbit coupling. The plasma frequency is Drude's, unscreened. All electrons are taken to have one mean free path λ, which isn't calculated. Correlations that make electrons heavier are left out.", "These are the figures of the magnetic order that is given, and can change much with that order.", "The remaining notes are on the crystal's structure and ground state.", "r²SCAN puts the magnetic metals Cr, Fe and Co too low in energy beside many of their compounds, so one that has been made can seem unstable, most of all where that element is among its competing phases.", "r²SCAN can give a metal moments that are too large, or that the real one lacks, and can choose the wrong order."], "values": {"plasma_frequency_eV": 5.26, "rms_fermi_velocity_1e5_m_per_s": 4.96, "resistivity_times_mean_free_path_1e-16_ohm_m2": 12.6, "lowest_plasma_frequency_eV": 5.19, "highest_plasma_frequency_eV": 5.29, "resistivity_times_mean_free_path_along_best_axis_1e-16_ohm_m2": 11.5, "resistivity_times_mean_free_path_along_worst_axis_1e-16_ohm_m2": 15.5, "spin_polarisation_of_current_percent": 68}, "structure": {"cell": {"a": 3.856, "c": 19.247}, "sites": [["Fe", "2g", 0, 0, 0.1968], ["Fe", "2g", 0, 0, 0.3994], ["Ni", "1a", 0, 0, 0], ["Pd", "1c", 0.5, 0.5, 0], ["Pd", "2e", 0, 0.5, 0.5], ["Pd", "2h", 0.5, 0.5, 0.1996], ["Pd", "2h", 0.5, 0.5, 0.3997], ["Pd", "4i", 0, 0.5, 0.1001], ["Pd", "4i", 0, 0.5, 0.2995]], "relaxed_in": "r²SCAN", "starting_structure": "a calculated one from the Alexandria database"}, "ground_state": {"method": "r²SCAN", "program": "dft", "energy_above_hull_meV_per_atom": 28, "magnetic_order": "ferromagnetic"}, "notes_on_the_results": {"notes": ["The plasma frequency is 5.29 eV in the ab plane and 5.19 along c, with a root mean square of 5.26.", "The resistivity times λ is 11.5 × 10⁻¹⁶ Ω m² in the ab plane and 15.5 along c, with a harmonic mean of 12.6.", "The mean plasma frequency is 4.82 eV for the majority spin and 2.11 eV for the minority spin, which add in squares. In these sums the two spins have 0.12 and 0.49 states per eV and atom, with root-mean-square velocities of 10.2 and 2.22 × 10⁵ m/s. With one relaxation time, the current's spin polarisation is 68%, in favour of the majority spin."]}, "run_times": {"this_property": ["r²SCAN single point with band energies, 41 runs (20 atoms, 864 k-points, spin-polarised): from 2.0 min (bands at 100 k-points) to 11 min (bands at 182 k-points) on 16 vCPUs, summing to 3.1 h.", "BoltzTraP2, band interpolation and Boltzmann transport, 5 runs (20 atoms): from 22 s (36 bands, 44 irreducible k-points) to 44 s (36 bands, 1,273 irreducible k-points) on 4 vCPUs (AMD EPYC), summing to 2.9 min.", "BoltzTraP2, band interpolation and Boltzmann transport (20 atoms, 36 bands, 3,250 irreducible k-points): 1.7 min on 32 vCPUs (Intel Xeon).", "Together these used 50 vCPU-hours."]}}